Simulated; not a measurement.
{"formula": "HfTiZnAl", "space_group": "P4mm", "property": "Bader charges", "method": {"name": "r²SCAN, with Bader's analysis of the density", "program": "our DFT code", "known_error": "In our tests on over 100 crystals, our DFT code's and VASP's mean charges of an element differed by 0.01 e in the median, and by about 0.3 e at most, in perchlorates, where our DFT code's match a calculation with all the electrons."}, "notes": ["A Bader charge is not an oxidation state: in a salt it's usually smaller, and in an alloy it also counts how the atoms share the space.", "Our own script averages the atoms' charges, and gives any maximum of the density on a bond between two like atoms of a non-metal or metalloid to those atoms.", "Electrons between the atoms, as in an electride, count as an atom's unless the density has a maximum there.", "The values leave out spin–orbit coupling.", "The remaining notes are on the crystal's structure and ground state.", "r²SCAN can give a metal moments that are too large, or that the real one lacks, and can choose the wrong order."], "caution": "The crystal's structure or ground state is in some doubt; see the notes after the results.", "structure": {"cell": {"a": 2.929, "c": 7.931}, "sites": [["Hf", "1a", 0, 0, 0], ["Ti", "1a", 0, 0, 0.4914], ["Zn", "1b", 0.5, 0.5, 0.2555], ["Al", "1b", 0.5, 0.5, 0.7375]], "relaxed_in": "r²SCAN", "starting_structure": "a calculated one from the Alexandria database"}, "values": {"mean_charges_e": {"Hf": 0.75, "Ti": 0.94, "Zn": -0.96, "Al": -0.73}, "mean_basin_volumes_Å3": {"Hf": 16.9, "Ti": 12.9, "Zn": 18.8, "Al": 19.4}}, "ground_state": {"method": "r²SCAN", "program": "our DFT code", "energy_above_hull_meV_per_atom": 78, "magnetic_order": "ferromagnetic", "kind_of_order_is_decided_in_this_method": false}, "notes_on_the_results": {"notes": ["The remaining notes are on the crystal's structure and ground state.", "The magnetic order is undecided, since the lowest states are too close to rank with confidence."]}, "run_times": {"this_property": ["Our DFT code, r²SCAN single point with Bader charges (4 atoms, 3,072 k-points, spin-polarised): 2.9 min on 4 vCPUs (Intel Xeon)."]}}